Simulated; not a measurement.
{"formula": "Fr2TeBr4Cl2", "space_group": "I4/mmm", "property": "band gap under pressure", "method": {"name": "r²SCAN+rVV10, from cells of slightly less and more volume with the shape and atoms relaxed, at 0 K", "program": "dft", "known_error": "In our tests of r²SCAN on nine mostly stiff crystals without moments, the gap's dE/d ln V was on average 1.0 eV from the measured one and its dE/dP 7 meV per GPa, though a soft crystal's error per GPa can be many times that."}, "notes": ["The slopes leave out spin–orbit coupling, which can change them.", "The remaining notes are on the crystal's structure and ground state.", "Nearly all the compounds of Fr from which the hull is built are copies of like elements' compounds, so a missing competing phase is likelier than usual.", "The gap of a halide in r²SCAN+rVV10 is typically 25 to 35% too narrow, by our tests."], "values": {"gap_slope_with_pressure_meV_per_GPa": -157, "gap_slope_with_log_volume_eV": 2.29, "least_direct_gap_slope_with_log_volume_eV": 1.22, "hydrostatic_bulk_modulus_GPa": 14.6}, "structure": {"cell": {"a": 7.633, "c": 10.901}, "sites": [["Fr", "4d", 0, 0.5, 0.25], ["Te", "2a", 0, 0, 0], ["Br", "8h", 0.2518, 0.2518, 0], ["Cl", "4e", 0, 0, 0.2349]], "relaxed_in": "r²SCAN+rVV10", "starting_structure": "a guess, made by putting other elements into another crystal's structure, with its cell estimated from like compounds, by learned potentials and a fit to DFT's volumes"}, "ground_state": {"method": "r²SCAN+rVV10", "program": "dft", "energy_above_hull_meV_per_atom": 3, "band_gap_eV": 2.23, "band_gap_with_spin_orbit_eV": 2.14, "magnetic_order": "none"}, "notes_on_the_results": {"notes": ["With 2% less and more volume (steps of 0.02 in ln V), and the shape and atoms relaxed, the pressure changes by +0.30 and −0.28 GPa, which is a bulk modulus of 14.6 GPa. Each 1% of volume changes a by 0.32% and c by 0.36%.", "The r²SCAN+rVV10 gap changes by −48 meV when squeezed and by +44 meV when stretched, so dE/d ln V is 2.29 eV and dE/dP is −157.2 meV per GPa.", "The least direct gap changes by −26 meV when squeezed and by +23 meV when stretched, so its dE/d ln V is 1.22 eV and its dE/dP is −83.4 meV per GPa."]}, "run_times": {"this_property": ["r²SCAN+rVV10 relaxation in a fixed cell, 5 runs (9 atoms, 5×5×5 k-mesh): from 8 s (1 step) to 36 s (4 steps) on 16 vCPUs, summing to 91 s.", "r²SCAN+rVV10 single point with band energies, 3 runs (9 atoms, 3×3×3 k-mesh, bands at 34 k-points): 23 to 24 s each on 4 vCPUs (AMD EPYC), summing to 70 s.", "Together these used 29 vCPU-minutes."]}}